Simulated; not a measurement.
{"formula": "KCuPu2Te4", "space_group": "Cmcm", "property": "band gap", "method": {"name": "HSE06, without phonons or spin–orbit coupling", "program": "dft", "known_error": "We have no test on such magnets, and in our tests on four magnetic dioxides of actinides HSE06 missed the measured gap by 0.3 eV on average."}, "notes": ["Spin–orbit coupling, which is left out, splits a partly filled f shell, and may change this gap markedly.", "Coordinates of k are in the reciprocal axes of the conventional cell.", "The remaining notes are on the crystal's structure and ground state.", "A partly filled 5f shell has several states in r²SCAN, and a calculation can end in one that is up to 0.1 eV per atom above the lowest, with another gap and another ranking of the magnetic orders.", "r²SCAN+rVV10 can choose the wrong magnetic order, or give one to a crystal that really has none."], "caution": "The crystal's structure or ground state is in some doubt; see the notes after the results.", "values": {"band_gap_eV": 1.15, "gap_type": "indirect", "valence_top_at": "Γ", "conduction_bottom_at": "zone-boundary point k = (0, 1, 0)", "least_direct_gap_eV": 1.43, "least_direct_gap_at": "zone-boundary point k = (0, 1, 0)", "band_gap_with_spin_orbit_eV": null}, "structure": {"cell": {"a": 4.406, "b": 15.311, "c": 15.277}, "sites": [["K", "4c", 0, 0.1116, 0.25], ["Cu", "4c", 0, 0.8433, 0.25], ["Pu", "8f", 0, 0.3658, 0.0625], ["Te", "4a", 0, 0, 0], ["Te", "4c", 0, 0.4384, 0.25], ["Te", "8f", 0, 0.2659, 0.6174]], "relaxed_in": "r²SCAN+rVV10", "starting_structure": "a calculated one from the Alexandria database"}, "ground_state": {"method": "r²SCAN+rVV10", "program": "dft", "energy_above_hull_meV_per_atom": 9, "band_gap_eV": 0.43, "band_gap_with_spin_orbit_eV": 0.43, "magnetic_order": "antiferromagnetic", "kind_of_order_is_decided_in_this_method": false}, "notes_on_the_results": {"notes": ["HSE06 with spin–orbit coupling isn't set up here for magnets. The change that the coupling makes in r²SCAN+rVV10 would leave a gap of 1.15 eV, but what it does to this partly filled shell there needn't hold in HSE06.", "The remaining notes are on the crystal's structure and ground state.", "The ground state's moments on plutonium are the spins alone, without the orbital moments that spin–orbit coupling brings. The real moments on plutonium, and their order, may be quite different, or they may vanish.", "The magnetic order is undecided, since the lowest states are too close to rank with confidence."]}, "run_times": {"this_property": ["HSE06 single point with band energies, 2 runs (16 atoms, 12 k-points, bands at 8 k-points, spin-polarised): 17 to 18 min each on 16 vCPUs (Intel Xeon).", "PBEsol+U single point, 2 runs (16 atoms, 12 k-points, spin-polarised): 21 to 64 s each on 4 vCPUs (AMD EPYC).", "PBEsol+U search for the lowest filling of the orbitals (16 atoms, 12 k-points, spin-polarised, light settings): 3.8 min on 4 vCPUs (AMD EPYC).", "Together these used 9.8 vCPU-hours."]}}